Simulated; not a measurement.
{"formula": "Ba2CuZn", "space_group": "P6_3/mmc", "property": "electric field gradients and quadrupole couplings", "method": {"name": "r²SCAN+rVV10", "program": "dft", "known_error": "In our tests on 74 crystals, 83 quadrupole couplings of various elements lay typically 10% from the measured ones, and within 25% four times in five, though small ones can be far off."}, "notes": ["The gradients are for atoms at rest. Vzz is the tensor's principal value of largest size. A coupling is the size of eQVzz/h, for the isotope's tabulated quadrupole moment Q (Stone, IAEA, INDC(NDS)-0833, 2021)."], "caution": "Some of these results are doubtful; see the notes after them.", "structure": {"cell": {"a": 4.515, "c": 16.431}, "sites": [["Ba", "4f", "1/3", "2/3", 0.6215], ["Cu", "2b", 0, 0, 0.25], ["Zn", "2c", "1/3", "2/3", 0.25]], "relaxed_in": "r²SCAN+rVV10", "starting_structure": "a calculated one from the Open Quantum Materials Database"}, "values": {"sites": {"Ba": {"Vzz_1e21_V_per_m2": -1.83, "asymmetry": 0.0, "isotope": "137Ba", "quadrupole_coupling_size_MHz": 10.5, "highest_NQR_line_MHz": 5.23}, "Cu": {"Vzz_1e21_V_per_m2": 4.92, "asymmetry": 0.0, "Vzz_axis": "along c", "isotope": "63Cu", "quadrupole_coupling_size_MHz": 26.2, "highest_NQR_line_MHz": 13.1}, "Zn": {"Vzz_1e21_V_per_m2": 5.37, "asymmetry": 0.0, "isotope": "67Zn", "quadrupole_coupling_size_MHz": 15.8, "highest_NQR_line_MHz": 4.75}}}, "ground_state": {"method": "r²SCAN+rVV10", "program": "dft", "energy_above_hull_meV_per_atom": 10, "magnetic_order": "none"}, "notes_on_the_results": {"notes": ["By Löwdin's projections, Cu's d orbitals hold 9.79 electrons, and dxy + dx²−y² − (dxz + dyz)/2 − dz² is 0.00, with z along the axis of Vzz. These counts move charge from anions to cations, so they compare only between sites with like neighbours, and to about 0.03 electron. A positive imbalance makes Vzz more positive, but uneven p orbitals, which aren't counted, often outweigh it.", "At Ba and Zn, a coarser mesh of k-points may change the gradient by up to a quarter, or by 0.04 × 10²¹ V/m² where it is small.", "The remaining notes are on the crystal's structure and ground state.", "No moments are counted, by the atomic spheres and the net moment, but the run that gives the ground state's energy is spin-polarised, which the real crystal may not be. Its spin density's absolute value adds up to 0.17 μB per atom. Other results here may be for a state without spin."]}, "run_times": {"this_property": ["r²SCAN+rVV10 single point with electric field gradients, 2 runs (8 atoms): 13 s (784 k-points) and 16 s (1,620 k-points) on 16 vCPUs (AMD EPYC).", "r²SCAN+rVV10 single point, 2 runs (8 atoms, 363 k-points, spin-polarised): 69 to 83 s each on 16 vCPUs.", "Together these used 48 vCPU-minutes."]}}